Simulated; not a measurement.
{"formula": "Ag2ZnAl", "space_group": "Cm", "property": "plasma frequency and Fermi velocity", "method": {"name": "r²SCAN", "program": "The DFT code and BoltzTraP2 26.3.1", "known_error": "In our tests on 28 metals, its plasma frequencies missed the measured ones by 13% in the median and were mostly too high, most of all in the magnets Fe and FeSn, at 1.7 and 2.6 times the measured."}, "notes": ["BoltzTraP2 interpolated the bands from 2378 irreducible k-points. The sums over the Fermi surface are at 300 K, without spin–orbit coupling. The plasma frequency is Drude's, unscreened. All electrons are taken to have one mean free path λ, which isn't calculated. Correlations that make electrons heavier are left out."], "caution": "The crystal's structure or ground state is in some doubt; see the notes after the results.", "values": {"plasma_frequency_eV": 7.56, "rms_fermi_velocity_1e5_m_per_s": 12.4, "resistivity_times_mean_free_path_1e-16_ohm_m2": 11.1, "lowest_plasma_frequency_eV": 7.36, "highest_plasma_frequency_eV": 7.93, "resistivity_times_mean_free_path_along_best_axis_1e-16_ohm_m2": 10.3, "resistivity_times_mean_free_path_along_worst_axis_1e-16_ohm_m2": 11.7}, "structure": {"cell": {"a": 10.135, "b": 2.916, "c": 4.801, "beta": 116.23}, "sites": [["Ag", "2a", 0, 0, 0], ["Ag", "2a", 0.2438, 0, 0.5916], ["Zn", "2a", 0.4941, 0, 0.4958], ["Al", "2a", 0.7487, 0, 0.0953]], "relaxed_in": "r²SCAN", "starting_structure": "a calculated one from the Alexandria database"}, "ground_state": {"method": "r²SCAN", "program": "dft", "energy_above_hull_meV_per_atom": 11, "magnetic_order": "none"}, "notes_on_the_results": {"notes": ["The plasma frequency is 7.93 eV at 20° from c, 7.38 at 18° from [101] and 7.36 along b, with a root mean square of 7.56. On their own k-mesh, these sums have 0.23 states per eV and atom at the Fermi level.", "The resistivity times λ is 10.3 × 10⁻¹⁶ Ω m² at 14° from c, 11.4 along b and 11.7 at 14° from the normal to the bc plane, with a harmonic mean of 11.1.", "The remaining notes are on the crystal's structure and ground state.", "The crystal's relaxation moved far from the starting structure."]}, "run_times": {"this_property": ["r²SCAN single point with band energies, 3 runs (4 atoms, 784 k-points): from 25 s to 35 s (both of those: bands at 320 k-points) on 4 vCPUs (Intel Xeon), summing to 87 s.", "r²SCAN single point with band energies, 3 runs (4 atoms, 784 k-points): from 20 s (bands at 914 k-points) to 24 s (bands at 1,189 k-points) on 16 vCPUs (Intel Xeon), summing to 64 s.", "BoltzTraP2, band interpolation and Boltzmann transport, 3 runs (4 atoms, 4 bands): from 8 s (914 irreducible k-points) to 26 s (2,378 irreducible k-points) on 4 vCPUs (Intel Xeon), summing to 43 s.", "Together these used 26 vCPU-minutes."]}}